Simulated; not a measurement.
{"formula": "Ga2ZrCl6", "space_group": "P2_1/c", "property": "spin–orbit splittings at the band edges", "method": {"name": "r²SCAN with spin–orbit coupling", "program": "dft", "known_error": "In our tests on 11 semiconductors with no atom heavier than tellurium, r²SCAN's split-off energies were typically 5% under the measured ones (in Carrier and Wei, arXiv:cond-mat/0403409), while its gaps are usually too narrow, and its spin splittings have had only one test against measurement (Sakano et al., arXiv:1205.3005)."}, "notes": ["The bands, and so the gap, were made self-consistent with spin–orbit coupling, with no atom moved.", "The crystal has an inversion, which with time reversal keeps every level twofold, so no band's spins are split.", "Coordinates of k are in the reciprocal axes of the conventional cell.", "The remaining notes are on the crystal's structure and ground state.", "The gap of a halide in r²SCAN+rVV10 is typically 25 to 35% too narrow, by our tests."], "caution": "The crystal's structure or ground state is in some doubt; see the notes after the results.", "values": {"r²SCAN_gap_without_the_coupling_eV": 2.8, "r²SCAN_gap_with_the_coupling_eV": 2.8, "valence_top_at": "near k = (0, 0.25, 0)", "conduction_bottom_at": "Γ", "valence_spin_splitting_meV": 0, "valence_spin_splitting_coefficient_α_eV_Å": 0, "conduction_spin_splitting_meV": 0, "conduction_spin_splitting_coefficient_α_eV_Å": 0}, "structure": {"cell": {"a": 6.769, "b": 7.345, "c": 11.56, "beta": 123.8}, "sites": [["Ga", "4e", 0.2922, 0.0976, 0.7724], ["Zr", "2a", 0, 0, 0], ["Cl", "4e", 0.148, 0.0234, 0.2492], ["Cl", "4e", 0.2301, 0.7173, 0.0499], ["Cl", "4e", 0.3446, 0.1805, 0.0419]], "relaxed_in": "r²SCAN+rVV10", "starting_structure": "a calculated one from the Alexandria database"}, "ground_state": {"method": "r²SCAN+rVV10", "program": "dft", "energy_above_hull_meV_per_atom": 44, "magnetic_order": "none"}, "notes_on_the_results": {"notes": ["Without the coupling, neither edge is a threefold level that lies clear of the other bands, so no split-off energy is given.", "The remaining notes are on the crystal's structure and ground state.", "The crystal's relaxation moved far from the starting structure."]}, "run_times": {"this_property": ["r²SCAN single point (18 atoms, 24 k-points): 7 s on 4 vCPUs (AMD EPYC).", "r²SCAN single point (18 atoms, 90 k-points): 10 s on 16 vCPUs (Intel Xeon).", "r²SCAN single point with band energies (18 atoms, 24 k-points, bands at 69 k-points): 18 s on 16 vCPUs (Intel Xeon).", "r²SCAN single point with band energies (18 atoms, 24 k-points, bands at 15 k-points): 13 s on 4 vCPUs (AMD EPYC).", "r²SCAN+SOC single point with band energies (18 atoms, 24 k-points, with a search for the band edges over many further k-points): 30 s on 16 vCPUs (AMD EPYC).", "Together these used 17 vCPU-minutes."]}}